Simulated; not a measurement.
{"formula": "Cs2KGdCl6", "space_group": "Fm-3m", "property": "magnetocrystalline anisotropy and orbital moments", "method": {"name": "r²SCAN with spin–orbit coupling, by second variation with a local stand-in for r²SCAN's exchange–correlation kernel in the spins' response", "program": "dft", "known_error": "We haven't tested its orbital moments against measurements."}, "notes": ["These values belong to the calculated collinear order, which may well not be the real one, and another order would have others.", "The crystal and its order are cubic, so to second order in the coupling no direction is favoured. The fourth-order constant that is left isn't calculated.", "Orbital moments are means over a site's atoms, within atomic spheres, in second variation, and positive where parallel to the atom's spin.", "The finest k-mesh has 27 points, with 188 empty bands and a smearing of 0.05 eV.", "The remaining notes are on the crystal's structure and ground state.", "The gap of a halide in r²SCAN+rVV10 is typically 25 to 35% too narrow, by our tests.", "r²SCAN+rVV10 can choose the wrong magnetic order, or give one to a crystal that really has none."], "caution": "The crystal's structure or ground state is in some doubt; see the notes after the results.", "structure": {"cell": {"a": 11.133}, "sites": [["Cs", "8c", 0.25, 0.25, 0.25], ["K", "4a", 0, 0, 0], ["Gd", "4b", 0.5, 0.5, 0.5], ["Cl", "24e", 0.2626, 0, 0]], "relaxed_in": "r²SCAN+rVV10", "starting_structure": "a calculated one from the Alexandria database"}, "values": {"anisotropy_constant_MJ_per_m3": null, "spin_magnetisation_T": 0.24, "orbital_moments_μB": {"spins along a": {"Gd": 0.013}}}, "ground_state": {"method": "r²SCAN+rVV10", "program": "dft", "energy_above_hull_meV_per_atom": 17, "magnetic_order": "ferromagnetic", "kind_of_order_is_decided_in_this_method": false}, "notes_on_the_results": {"notes": ["Spin–orbit coupling is added to the collinear state by second variation. In r²SCAN the spin moments within atomic spheres are Gd 6.94 μB. Without spin–orbit coupling, and on a rough k-mesh, the gap is about 4.6 eV.", "The remaining notes are on the crystal's structure and ground state.", "Another structure of this formula, one from our own calculations in space group P2_1/c, lies 12 meV per atom below the crystal.", "The magnetic order is undecided, since the lowest states are too close to rank with confidence. The spins lie 7.9 Å or more apart and hardly couple, so they would be paramagnetic at all but the lowest temperatures."]}, "run_times": {"this_property": ["r²SCAN single point with force-theorem magnetic anisotropy (10 atoms, 3×3×3 k-mesh, spin-polarised): 47 s on 4 vCPUs (Intel Xeon)."]}}